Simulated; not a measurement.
{"formula": "LiLaCl4", "space_group": "I4_1/a", "property": "orbital make-up of the electronic states", "method": {"name": "r²SCAN+rVV10, with Löwdin's projections of the states", "program": "our DFT code", "known_error": "In our tests on 61 crystals, our DFT code and VASP agreed within 0.05 eV on a centre and 1 point on a share nine times in ten, but another choice of orbitals often changes a share by 10 to 60% of itself, and typically moves a centre by 0.1 eV, or by 0.3 for an early metal's d and 0.7 for a metal's p."}, "notes": ["Our DFT code projects the states on free atoms' orbitals, made orthogonal by Löwdin's method, and our own script averages over energy, so counts and shares are approximate.", "A shell's centre is the mean energy of the middle 80% of its filled states, over all its element's atoms, and its marks are the means around their 10% and 90% points. Its count includes its share of the bonds, so a formally empty shell has one too.", "Energies are from the valence-band top, and states are counted down to −12 eV, or −17 for La 5d and Cl 3p. A shell may have gaps between its marks, so its centre is a mean and needn't be a level. Weight in a distant band can pull a mark far out, and the centre too.", "The shares of the highest filled and the lowest empty state are means over any states that are degenerate with them. Those within 0.3 eV can differ, since a flatter band nearby can outweigh that state.", "The rest of the states lies in shells that aren't named, such as most elements' outer s, or in no orbital, as between the atoms. Most metals' empty p shells aren't projected on, so their neighbours' counts and shares take in part of that weight.", "The d shell of La is wide enough to take in part of the neighbours' states, so its weight in the filled states can be too high.", "The f shell of La is empty in the free atom, so its count is mixed in from other states, and its weight in the filled states depends much on the projection.", "r²SCAN puts the empty f levels of La too low, so their share of the lowest empty states can be too high.", "The remaining notes are on the crystal's structure and ground state.", "The gap of a halide in r²SCAN+rVV10 is typically 25 to 35% too narrow, by our tests."], "values": {"filled_shells": {"La 5d": {"electrons_per_atom": 1.5, "centre_eV": null, "lower_mark_eV": null, "upper_mark_eV": -0.9}, "La 4f": {"electrons_per_atom": 0.2, "centre_eV": -1.1, "lower_mark_eV": -2.0, "upper_mark_eV": -0.3}, "Cl 3p": {"electrons_per_atom": 5.5, "centre_eV": -1.31, "lower_mark_eV": -2.5, "upper_mark_eV": -0.3}}, "shares_within_0.3_eV_of_the_valence_band_top_percent": {"Cl 3p": 98, "La 5d": 1, "La 4f": 1, "the rest": 1}, "shares_within_0.3_eV_of_the_conduction_band_bottom_percent": {"La 4f": 96, "La 5d": 2, "Cl 3p": 1, "the rest": 1}, "shares_of_the_highest_filled_state_percent": {"Cl 3p": 98, "the rest": 1}, "shares_of_the_lowest_empty_state_percent": {"La 4f": 97, "La 5d": 2, "the rest": 1}}, "structure": {"origin_choice": 2, "cell": {"a": 6.552, "c": 13.622}, "sites": [["Li", "4a", 0, 0.25, 0.125], ["La", "4b", 0, 0.25, 0.625], ["Cl", "16f", 0.1658, 0.0231, 0.7931]], "relaxed_in": "r²SCAN+rVV10", "starting_structure": "a calculated one, made by putting other elements into a structure from the Materials Project or the Crystallography Open Database and relaxing it with the learned potential PET-OMat"}, "ground_state": {"method": "r²SCAN+rVV10", "program": "our DFT code", "energy_above_hull_meV_per_atom": 23, "magnetic_order": "none"}, "notes_on_the_results": {"notes": ["Part of La 5d lies far down, among the s bands, which pull its lower mark down to −13.4 eV, and can pull its centre too, which comes out at −3.52 eV, so neither is given as a value."]}, "run_times": {"this_property": ["Our DFT code, r²SCAN+rVV10 single point with density of states (12 atoms, 5×5×5 k-mesh, 10×10×10 k-mesh for the density of states): 26 s on 16 vCPUs (Intel Xeon)."]}}